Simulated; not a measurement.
{"material": "amorphous Zn₆₇Ga₂₆In₇ oxide", "family": "amorphous oxide semiconductors", "design": {"base": "Zn", "second": "In", "second_percent": 7, "third": "Ga", "third_percent": 26, "fourth": null, "fourth_percent": 0}, "nominal_atomic_percent": {"Ga": 12.01, "In": 3.23, "O": 53.81, "Zn": 30.95}, "method": "One cell of this glass, which learned potentials quenched from the melt and DFT then relaxed. One cell's values scatter about the glass's. Springs kept the hot anions from pairing. So fast a quench leaves more disorder than a real glass has, and the composition may really crystallise or unmix. VASP then calculated the cells in r²SCAN+rVV10 at one k-point, without spin. A learned potential proposes how the ions follow a strain or a field, and directions in which it slides are pinned. That can leave one cell's modulus a fifth too high. The moduli are Voigt's averages, an upper bound. Neighbours are counted within 1.32 times the cation's usual distance to its three nearest anions, and their means are over the cations. The mean bond length averages each kind of bond's median. The formation energy is from the elements' crystals and molecules, with no correction. The electrons' responses are plain r²SCAN's. The spectrum is of independent electrons on a finer mesh, with the empty bands raised by HSE06's shift. Tauc's line is fitted where α is 30,000 to 200,000 per cm, and no gap is given where it ends well below the cells' lowest transitions. The index is at 633 nm, from ε∞ in a finite field, with that spectrum's dispersion.", "check_against_measurements": {"summary": "Against measurements on dense films and bulk glasses of oxides and oxynitrides, this method's mean error, and its root-mean-square error in a change, were: density 1% low and 5% (45 cases); Young's modulus 18% low and 21% (29 cases); index 1% high and 3% (34 cases); dielectric constant κ 3% low and 37% (76 cases); Tauc gap 13% low and 23% (31 cases, and 1 with no value). Over amorphous materials of all sorts, they were 1% high and 2% for 50 bond lengths, and 1% high and 13% for 53 coordination numbers. No formation energy or thermal conductivity was compared.", "properties": {"density": {"bar": "met", "least_change_taken_as_resolved": "12%"}, "Young's modulus": {"bar": "missed, with an error in a change of 21% (23% among films), against a bar of 11% and 64% for predicting no change", "least_change_taken_as_resolved": "26%"}, "refractive index": {"bar": "missed, with an error in a change of 4.1% among films, against a bar of 3.5% and 19% for predicting no change", "least_change_taken_as_resolved": "7%"}, "dielectric constant κ": {"bar": "missed, with an error in a change of 37% (45% among films), against a bar of 15% and 90% for predicting no change", "least_change_taken_as_resolved": "57%"}, "mean bond length": {"bar": "missed, with an error in a change of 2.7% among films, against a bar of 2% and 22% for predicting no change", "least_change_taken_as_resolved": "4%"}, "mean coordination number": {"bar": "missed, with an error in a change of 13% (15% among films), against a bar of 10% and 69% for predicting no change", "least_change_taken_as_resolved": "17%"}}}, "atoms_in_the_cell": {"Ga": 13, "In": 3, "O": 56, "Zn": 32}, "density_g_per_cm3": 5.439, "youngs_modulus_gpa": 79.948, "mean_coordination": 4.25, "mean_bond_length_angstrom": 1.963, "formation_energy_ev_per_atom": -1.677, "bulk_modulus_gpa": 88.43, "shear_modulus_gpa": 29.625, "failures": [], "structure_from_the_learned_potential": {"cubic_cell_side_angstrom": 10.934, "positions_angstrom": {"Ga": [[8.689, 3.255, 8.178], [5.432, 7.158, 0.218], [1.683, 4.269, 4.205], [1.884, 6.214, 6.943], [8.047, 9.494, 9.724], [0.462, 8.061, 10.588], [7.376, 8.143, 6.012], [6.1, 3.216, 1.607], [2.385, 0.445, 8.811], [8.77, 3.586, 0.426], [9.035, 10.392, 4.56], [5.273, 10.196, 7.511], [6.256, 0.892, 4.984]], "In": [[8.128, 6.182, 9.274], [3.051, 4.72, 0.794], [5.446, 6.435, 3.285]], "O": [[8.061, 6.869, 7.242], [8.414, 10.057, 2.833], [2.469, 1.948, 7.642], [4.243, 2.941, 1.673], [7.14, 4.272, 7.952], [5.723, 8.736, 6.462], [9.124, 5.142, 1.317], [8.325, 4.814, 4.957], [5.742, 0.676, 0.447], [3.164, 3.063, 4.591], [6.325, 4.711, 2.635], [2.297, 5.725, 5.158], [3.437, 7.007, 7.469], [6.42, 7.642, 1.744], [9.003, 8.945, 5.702], [9.274, 4.351, 9.606], [1.569, 4.396, 2.32], [0.136, 9.72, 0.62], [0.735, 10.84, 6.468], [4.097, 3.595, 9.899], [4.073, 6.393, 1.389], [4.111, 7.904, 3.959], [8.348, 1.578, 8.694], [6.963, 3.177, 10.839], [1.613, 1.436, 1.968], [0.528, 0.709, 9.069], [7.866, 7.885, 10.46], [1.264, 8.596, 3.528], [4.683, 8.479, 10.179], [5.854, 10.65, 3.604], [3.336, 9.615, 1.729], [2.93, 0.313, 4.357], [1.346, 4.842, 7.965], [0.479, 2.915, 4.664], [6.731, 10.369, 8.644], [3.534, 10.136, 8.053], [7.591, 2.316, 2.295], [1.247, 6.944, 0.912], [10.656, 10.778, 3.805], [1.476, 8.821, 9.278], [6.234, 5.854, 10.172], [9.639, 7.47, 2.457], [7.189, 7.442, 4.301], [5.364, 5.659, 5.411], [0.573, 7.474, 6.553], [10.048, 3.108, 7.006], [1.484, 4.015, 10.516], [8.39, 10.841, 10.93], [10.296, 6.938, 9.474], [9.996, 2.244, 0.644], [10.751, 5.564, 4.104], [9.347, 9.559, 8.368], [8.016, 0.595, 5.587], [5.133, 0.742, 6.429], [3.031, 0.496, 10.526], [6.119, 2.675, 4.73]], "Zn": [[7.029, 1.162, 10.008], [4.321, 7.37, 5.835], [2.512, 3.566, 8.757], [7.029, 5.274, 6.32], [4.057, 9.845, 3.575], [5.849, 4.148, 9.411], [8.243, 6.96, 1.245], [7.558, 3.55, 3.787], [4.237, 1.915, 10.902], [4.745, 3.943, 5.015], [3.288, 8.315, 8.84], [8.351, 0.115, 7.431], [8.919, 6.451, 3.961], [1.83, 10.654, 1.022], [0.204, 5.162, 9.502], [7.517, 0.465, 1.74], [2.596, 7.832, 2.162], [0.383, 1.535, 3.451], [3.305, 1.384, 5.956], [9.865, 7.812, 7.408], [4.547, 10.084, 0.251], [0.784, 2.933, 1.023], [0.833, 7.132, 4.633], [10.054, 4.091, 5.366], [10.906, 5.837, 2.023], [6.828, 9.01, 3.092], [10.208, 0.553, 10.555], [10.448, 9.218, 2.433], [0.384, 9.836, 8.047], [1.334, 10.086, 4.819], [0.412, 1.713, 7.122], [3.227, 1.836, 3.04]]}}, "structure_relaxed_by_dft": {"cubic_cell_side_angstrom": 10.898, "positions_angstrom": {"Ga": [[8.662, 3.223, 8.201], [5.43, 7.151, 0.211], [1.663, 4.267, 4.208], [1.897, 6.199, 6.946], [8.001, 9.433, 9.707], [0.463, 8.017, 10.538], [7.367, 8.11, 6.007], [6.044, 3.21, 1.582], [2.348, 0.424, 8.764], [8.697, 3.499, 0.534], [9.061, 10.349, 4.575], [5.251, 10.19, 7.479], [6.264, 0.907, 4.963]], "In": [[8.063, 6.119, 9.261], [3.001, 4.761, 0.771], [5.429, 6.422, 3.274]], "O": [[8.022, 6.817, 7.234], [8.408, 10.039, 2.841], [2.441, 1.938, 7.605], [4.19, 2.966, 1.682], [7.099, 4.218, 7.914], [5.713, 8.725, 6.439], [9.095, 5.095, 1.371], [8.313, 4.819, 4.943], [5.703, 0.72, 0.518], [3.134, 3.049, 4.6], [6.318, 4.729, 2.574], [2.325, 5.726, 5.155], [3.48, 6.929, 7.5], [6.401, 7.632, 1.75], [9.024, 8.846, 5.649], [9.208, 4.319, 9.638], [1.555, 4.397, 2.317], [0.133, 9.671, 0.592], [0.667, 10.791, 6.402], [4.035, 3.606, 9.87], [4.059, 6.394, 1.395], [4.093, 7.878, 3.967], [8.376, 1.536, 8.732], [6.895, 3.152, 10.764], [1.63, 1.425, 1.947], [0.497, 0.68, 9.006], [7.801, 7.817, 10.446], [1.277, 8.584, 3.481], [4.696, 8.487, 10.131], [5.866, 10.632, 3.57], [3.343, 9.586, 1.724], [2.972, 0.307, 4.353], [1.285, 4.818, 7.917], [0.438, 2.909, 4.635], [6.683, 10.354, 8.651], [3.486, 10.095, 7.943], [7.658, 2.395, 2.188], [1.281, 6.872, 0.868], [10.646, 10.765, 3.757], [1.481, 8.783, 9.225], [6.165, 5.811, 10.12], [9.634, 7.445, 2.44], [7.163, 7.406, 4.291], [5.342, 5.629, 5.38], [0.619, 7.507, 6.562], [10.013, 3.11, 7.012], [1.453, 4.009, 10.47], [8.338, 10.77, 0.031], [10.234, 6.907, 9.43], [9.983, 2.186, 0.669], [10.744, 5.587, 4.153], [9.29, 9.485, 8.331], [8.014, 0.581, 5.596], [5.157, 0.816, 6.434], [3.025, 0.471, 10.469], [6.102, 2.663, 4.554]], "Zn": [[6.991, 1.149, 10.007], [4.31, 7.336, 5.839], [2.46, 3.548, 8.715], [6.998, 5.232, 6.292], [4.074, 9.801, 3.564], [5.78, 4.109, 9.337], [8.22, 6.906, 1.263], [7.585, 3.608, 3.713], [4.16, 1.927, 10.883], [4.737, 3.919, 4.955], [3.299, 8.295, 8.81], [8.332, 0.115, 7.439], [8.925, 6.483, 3.99], [1.822, 10.6, 1.017], [0.15, 5.113, 9.475], [7.476, 0.478, 1.769], [2.606, 7.8, 2.146], [0.319, 1.584, 3.359], [3.305, 1.399, 5.944], [9.838, 7.704, 7.41], [4.552, 10.072, 0.266], [0.795, 2.917, 1.006], [0.883, 7.159, 4.634], [10.043, 4.128, 5.408], [10.879, 5.816, 2.033], [6.84, 8.979, 3.093], [10.144, 0.534, 10.49], [10.389, 9.222, 2.404], [0.37, 9.744, 7.961], [1.36, 10.094, 4.759], [0.388, 1.696, 7.076], [3.222, 1.827, 3.04]]}}, "run_times": ["melt and quench on the learned potential PET-MAD-S 1.6 (with VASP's single points, to correct its pressure), 6 runs (97 to 104 atoms): 2,326 to 3,928 s each on 16 vCPUs (AMD EPYC).", "r²SCAN+rVV10 relaxation in VASP, 6 runs (97 to 104 atoms): 636 to 4,496 s each on 16 vCPUs (AMD EPYC, Intel Xeon).", "r²SCAN response to a field in VASP, 4 runs (97 to 104 atoms): 2,096 to 3,702 s each on 16 vCPUs (AMD EPYC).", "r²SCAN+rVV10 force constants in VASP, 4 runs (97 to 104 atoms): 1,541 to 2,701 s each on 16 vCPUs (AMD EPYC, Intel Xeon).", "r²SCAN+rVV10 elastic constants in VASP, 6 runs (97 to 104 atoms): 2,122 to 4,841 s each on 16 vCPUs (AMD EPYC).", "HSE06 levels in VASP, 4 runs (97 to 104 atoms): 252 to 518 s each on 16 vCPUs (AMD EPYC, Intel Xeon).", "r²SCAN optical spectrum in VASP, 4 runs (97 to 104 atoms): 1,270 to 2,389 s each on 16 vCPUs (AMD EPYC, Intel Xeon)."]}